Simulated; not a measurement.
{"formula": "Ni3RhSe4", "space_group": "P-43m", "property": "plasma frequency and Fermi velocity", "method": {"name": "r²SCAN", "program": "The DFT code and BoltzTraP2 26.3.1", "known_error": "In our tests on 28 metals, its plasma frequencies missed the measured ones by 13% in the median and were mostly too high, most of all in the magnets Fe and FeSn, at 1.7 and 2.6 times the measured."}, "notes": ["BoltzTraP2 interpolated the bands from 146 irreducible k-points. The sums over the Fermi surface are at 300 K, without spin–orbit coupling. The plasma frequency is Drude's, unscreened. All electrons are taken to have one mean free path λ, which isn't calculated. Correlations that make electrons heavier are left out."], "values": {"plasma_frequency_eV": 2.63, "rms_fermi_velocity_1e5_m_per_s": 2.66, "resistivity_times_mean_free_path_1e-16_ohm_m2": 21.4}, "structure": {"cell": {"a": 5.254}, "sites": [["Ni", "3c", 0, 0.5, 0.5], ["Rh", "1b", 0.5, 0.5, 0.5], ["Se", "4e", 0.2315, 0.2315, 0.2315]], "relaxed_in": "r²SCAN", "starting_structure": "a calculated one from the Alexandria database"}, "ground_state": {"method": "r²SCAN", "program": "dft", "energy_above_hull_meV_per_atom": 103, "magnetic_order": "none"}, "notes_on_the_results": {"notes": ["On their own k-mesh, these sums have 0.68 states per eV and atom at the Fermi level."]}, "run_times": {"this_property": ["r²SCAN single point with band energies, 3 runs (8 atoms, 500 k-points): from 13 s (bands at 28 k-points) to 22 s (bands at 146 k-points) on 4 vCPUs, summing to 53 s.", "r²SCAN single point with band energies, 2 runs (8 atoms, 500 k-points, bands at 320 k-points): 21 to 22 s each on 16 vCPUs (AMD EPYC).", "BoltzTraP2, band interpolation and Boltzmann transport, 3 runs (8 atoms): from 3 s (7 bands, 28 irreducible k-points) to 4 s (6 bands, 70 irreducible k-points) on 4 vCPUs (Intel Xeon), summing to 10 s.", "Together these used 16 vCPU-minutes."]}}